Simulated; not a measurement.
{"formula": "Bi6HfO8(PO4)2", "space_group": "C2", "property": "refractive index and optical absorption", "method": {"name": "r²SCAN with spin–orbit coupling, by independent particles, with the shift that would give HSE06's gap without the coupling, and without excitons, local fields or phonons", "program": "dft", "known_error": "In our tests it missed 15 measured gaps of compounds of Tl, Pb or Bi by 0.4 eV on average, mostly too low, and eight refractive indices were 4% too high."}, "notes": ["Each transition is smeared by 0.1 eV, which limits how well an onset is placed.", "The remaining notes are on the crystal's structure and ground state.", "With spin–orbit coupling a gap in r²SCAN is usually too narrow, so it needn't be nearer the real one than the gap without."], "structure": {"cell": {"a": 15.581, "b": 5.458, "c": 11.429, "beta": 132.78}, "sites": [["Bi", "4c", 0.0089, 0, 0.3503], ["Bi", "4c", 0.1654, 0.4974, 0.6786], ["Bi", "4c", 0.1799, 0.5556, 0.0174], ["Hf", "2a", 0, 0.9827, 0], ["P", "4c", 0.1326, 0.4794, 0.2774], ["O", "2b", 0, 0.2493, 0.5], ["O", "2b", 0, 0.7638, 0.5], ["O", "4c", 0.0507, 0.6972, 0.166], ["O", "4c", 0.0683, 0.2427, 0.172], ["O", "4c", 0.1383, 0.4644, 0.4144], ["O", "4c", 0.1465, 0.7367, 0.8189], ["O", "4c", 0.1474, 0.2304, 0.8142], ["O", "4c", 0.1529, 0.9294, 0.058], ["O", "4c", 0.2486, 0.5017, 0.318]], "relaxed_in": "r²SCAN", "starting_structure": "a guess, made by putting other elements into another crystal's structure, and relaxing or resizing it with learned potentials"}, "values": {"refractive_index_at_long_wavelengths": 2.17, "electronic_permittivity": 4.69, "refractive_index_at_589_nm": 2.24, "refractive_index_at_589_nm_by_polarisation": {"at 8° from a": 2.17, "along b": 2.25, "nearly perpendicular to the ab plane": 2.29}, "birefringence_at_long_wavelengths": 0.101, "birefringence_at_589_nm": 0.115, "abbe_number": 22, "onset_of_direct_absorption_at_1_per_μm_eV": 3.87, "onset_above_band_gap_eV": 0.1, "onset_of_direct_absorption_at_10_per_μm_eV": 4.52, "direct_absorption_at_589_nm_per_μm": 0, "efficiency_of_an_ideal_solar_cell_0.5_μm_thick_by_direct_absorption_percent": 0.1}, "ground_state": {"method": "r²SCAN", "program": "dft", "energy_above_hull_meV_per_atom": 0, "magnetic_order": "none"}, "notes_on_the_results": {"notes": ["Every transition is moved up by 0.71 eV, which without the coupling would make the least direct gap 4.11 eV, as in HSE06. The coupling narrows r²SCAN's least direct gap by 0.30 eV, to 3.10 eV, which the shift makes 3.81 eV. It narrows r²SCAN's band gap by 0.35 eV, and the same change turns the 4.11 eV in HSE06 into 3.76 eV.", "Some polarisation reaches 1 per μm at 3.81 eV, and at 4.24 eV all of them do, a spread of 0.43 eV. The first polarisation lies at 15° from a and the last along b, 90° apart.", "Up to 11 eV, the mean ε₂, smoothed, has peaks of 6.1 at 5.6 eV and 5.7 at 8.2 eV.", "Without the coupling, by the same functional and shift, absorption would reach 1 per μm at 4.22 eV, which is 0.11 eV above its band gap of 4.11 eV; the spread between polarisations would be 0.66 eV; the index at 589 nm would be 2.18; the Abbe number would be 27.7; a film's efficiency would be 0.0%.", "The remaining notes are on the crystal's structure and ground state.", "Without spin–orbit coupling, a wide gap in r²SCAN of an oxide of Bi is typically within about 10% of the measured edge of absorption."]}, "run_times": {"this_property": ["r²SCAN single point (25 atoms, 24 k-points): 18 s on 4 vCPUs (AMD EPYC).", "HSE06 single point with band energies (25 atoms, 24 k-points, bands at 4 k-points): 69 s on 16 vCPUs (AMD EPYC).", "r²SCAN+SOC single point with band energies (25 atoms, 24 k-points, with a search for the band edges over many further k-points): 47 s on 16 vCPUs (AMD EPYC).", "r²SCAN+SOC single point with independent-particle optics (25 atoms, 81 k-points, 648-point k-mesh for the optics, 162 empty bands): 46 min on 32 vCPUs (AMD EPYC).", "r²SCAN single point with independent-particle optics (25 atoms, 81 k-points, 648-point k-mesh for the optics, 81 empty bands): 5.8 min on 16 vCPUs (AMD EPYC).", "r²SCAN single point with independent-particle optics (25 atoms, 45 k-points, 81 empty bands): 17 min on 4 vCPUs (AMD EPYC).", "Together these used 28 vCPU-hours."]}}